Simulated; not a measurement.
{"formula": "Pd14AuIn", "space_group": "Amm2", "property": "relaxed structure and formation energy", "method": {"name": "r²SCAN", "program": "dft", "known_error": "On alloys and other crystals with few anions or none in our tests, it missed measured formation enthalpies by 0.05 eV per atom and volumes by 1.5% on average. Its competing phases and elements may have used any of our builds. Put on one zero, their energies agreed within 0.13 meV per atom in nine of ten, but about one magnetic run in fifty ended in another state."}, "notes": ["A learned potential took the relaxation's first steps, and DFT finished it. No distortion of lower symmetry was looked for, except any that an order of spins or orbitals brings, so the crystal may be unstable against one.", "The values with spin–orbit coupling rest on a further run, with no atom moved and the spins started along c. All the others leave it out.", "The hull is built from a list of measured and predicted phases of these elements, in the same method. Most of those were relaxed by a learned potential and then loosely by DFT, which in a few left the potential's cell as it was.", "In our tests the cohesive energies of 22 transition metals missed by 0.4 eV per atom on average, and a compound carries its elements' errors in proportion.", "The states at the Fermi level are averaged over about 0.1 eV.", "A label such as Pd1 counts that element's sites, in the structure's order.", "The formation energy is relative to fcc Pd (ferromagnetic in r²SCAN, unlike the real metal; the moments lower that metal by about 10 meV per Pd atom), fcc Au and tetragonal In.", "Our list of phases has no other structure of this formula, so none was compared."], "caution": "Some of these results are doubtful; see the notes after them.", "structure": {"cell": {"a": 9.151, "b": 5.598, "c": 9.608}, "sites": [["Pd", "2a", 0, 0, 0.0003], ["Pd", "2a", 0, 0, 0.5], ["Pd", "4c", 0.2473, 0, 0.167], ["Pd", "4c", 0.2485, 0, 0.6674], ["Pd", "4d", 0, 0.25, 0.2499], ["Pd", "4e", 0.5, 0.2491, 0.0852], ["Pd", "8f", 0.2475, 0.2493, 0.918], ["Au", "2b", 0.5, 0, 0.335], ["In", "2b", 0.5, 0, 0.8351]], "relaxed_in": "r²SCAN", "before_relaxation": {"source": "a calculated one from the Alexandria database", "space_group": "Amm2", "cell": {"a": 9.249, "b": 5.647, "c": 9.705}, "sites": [["Pd", "2a", 0, 0, 0], ["Pd", "2a", 0, 0, 0.4998], ["Pd", "4c", 0.2477, 0, 0.167], ["Pd", "4c", 0.2485, 0, 0.6674], ["Pd", "4d", 0, 0.2499, 0.2496], ["Pd", "4e", 0.5, 0.2494, 0.0852], ["Pd", "8f", 0.2474, 0.2494, 0.918], ["Au", "2b", 0.5, 0, 0.335], ["In", "2b", 0.5, 0, 0.8352]]}}, "values": {"formation_energy_eV_per_atom": -0.112, "energy_above_hull_meV_per_atom": 34, "cohesive_energy_eV_per_atom": 4.06, "band_gap_eV": 0.0, "states_at_fermi_level_per_eV_per_atom": 1.14, "unenhanced_sommerfeld_coefficient_mJ_per_K2_per_mol_of_atoms": 2.69, "density_g_per_cm3": 12.16, "volume_Å3_per_atom": 15.38, "magnetic_order": "ferromagnetic", "kind_of_order_is_decided_in_this_method": false, "net_moment_μB_per_formula_unit": 3.55, "formation_energy_with_spin_orbit_eV_per_atom": -0.115, "band_gap_with_spin_orbit_eV": 0.0, "states_at_fermi_level_with_spin_orbit_per_eV_per_atom": 1.2, "dimensions_of_bonding": 3, "is_polar": true, "nearest_neighbours_Å": {"Pd–Pd": 2.77, "Pd–Au": 2.78, "Pd–In": 2.78}, "neighbours": {"Pd1, Pd2 and Pd5": "12 Pd at 2.77 to 2.80 Å [anticuboctahedron]", "Pd3": "11 Pd at 2.77 to 2.81 Å and 1 Au at 2.82 Å [cuboctahedron]", "Pd4": "11 Pd at 2.78 to 2.81 Å and 1 In at 2.81 Å [cuboctahedron]", "Pd6": "2 Au at 2.78 Å, 2 In at 2.78 Å and 8 Pd (1 at 2.79 and 7 at 2.81 Å) [anticuboctahedron]", "Pd7": "10 Pd at 2.77 to 2.81 Å, 1 In at 2.81 Å and 1 Au at 2.82 Å [cuboctahedron]", "Au": "10 Pd (4 at 2.78 and 6 at 2.82 Å) and 2 In at 2.80 Å [anticuboctahedron]", "In": "10 Pd (4 at 2.78 and 6 at 2.81 Å) and 2 Au at 2.80 Å [anticuboctahedron]"}, "lowest_mixture_of_other_formulas": [{"formula": "Pd", "share_of_atoms": 0.375}, {"formula": "Pd8Au2In", "space_group": "C2/m", "share_of_atoms": 0.344, "formation_energy_eV_per_atom": -0.236, "structure_is_by_analogy": true}, {"formula": "Pd8In", "space_group": "I4/mmm", "share_of_atoms": 0.281, "formation_energy_eV_per_atom": -0.231, "structure_is_from": "Alexandria"}], "energy_above_that_mixture_meV_per_atom": 34}, "notes_on_the_results": {"notes": ["The relaxed crystal is itself among the listed phases, one from Alexandria.", "The magnetic order is undecided, since the lowest states are too close to rank with confidence. DFT often gives a metal weak moments that the real one lacks, so this one's may not be real."]}, "run_times": {"relaxation_and_ground_state": ["The learned potential PET-MAD, first guess at the structure, which DFT may not use (16 atoms): 13 s on 4 vCPUs (AMD EPYC).", "r²SCAN single point, 2 runs (16 atoms): 49 s (48 k-points, spin-polarised) and 66 s (144 k-points, light settings) on 4 vCPUs (Intel Xeon).", "r²SCAN single point, 15 runs: from 22 s (16 atoms, 144 k-points, spin-polarised, light settings) to 5.2 min (32 atoms, 480 k-points, spin-polarised) on 16 vCPUs (Intel Xeon), summing to 17 min.", "r²SCAN relaxation (16 atoms, 180 k-points, spin-polarised, 5 steps): 98 s on 16 vCPUs (Intel Xeon).", "r²SCAN single point with band energies (16 atoms, 960 k-points, bands at 154 k-points, spin-polarised): 4.6 min on 16 vCPUs (Intel Xeon).", "r²SCAN single point with density of states (16 atoms, 108 k-points, 864-point k-mesh for the density of states, spin-polarised): 65 s on 16 vCPUs (Intel Xeon).", "r²SCAN+SOC single point with density of states (16 atoms, 108 k-points, 864-point k-mesh for the density of states): 4.7 min on 16 vCPUs (Intel Xeon).", "Together these used 7.9 vCPU-hours."]}}